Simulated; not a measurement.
{"formula": "Cr5Al", "space_group": "Cmmm", "property": "Bader charges", "method": {"name": "r²SCAN, with Bader's analysis of the density", "program": "our DFT code", "known_error": "In our tests on over 100 crystals, our DFT code's and VASP's mean charges of an element differed by 0.01 e in the median, and by about 0.3 e at most, in perchlorates, where our DFT code's match a calculation with all the electrons."}, "notes": ["Sites are numbered by element in the order of the structure's list, and are given only where an element's atoms differ by 0.05 e or more.", "A Bader charge is not an oxidation state: in a salt it's usually smaller, and in an alloy it also counts how the atoms share the space.", "Our own script averages the atoms' charges, and gives any maximum of the density on a bond between two like atoms of a non-metal or metalloid to those atoms.", "Electrons between the atoms, as in an electride, count as an atom's unless the density has a maximum there.", "The remaining notes are on the crystal's structure and ground state.", "r²SCAN puts the magnetic metals Cr, Fe and Co too low in energy beside many of their compounds, so one that has been made can seem unstable, most of all where that element is among its competing phases.", "r²SCAN can give a metal moments that are too large, or that the real one lacks, and can choose the wrong order.", "r²SCAN's large moments on Cr made several metals' volumes over 5% too large in our tests."], "values": {"mean_charges_e": {"Cr": -0.09, "Al": 0.46}, "charges_of_unlike_sites_e": {"Cr1": -0.27, "Cr2": -0.06, "Cr3": -0.03}, "mean_basin_volumes_Å3": {"Cr": 13.6, "Al": 11.6}}, "structure": {"cell": {"a": 4.22, "b": 12.638, "c": 2.994}, "sites": [["Cr", "2a", 0, 0, 0], ["Cr", "4i", 0, 0.3295, 0], ["Cr", "4j", 0, 0.1643, 0.5], ["Al", "2c", 0.5, 0, 0.5]], "relaxed_in": "r²SCAN", "starting_structure": "a calculated one from the Alexandria database"}, "ground_state": {"method": "r²SCAN", "program": "our DFT code", "energy_above_hull_meV_per_atom": 19, "magnetic_order": "ferrimagnetic"}, "run_times": {"this_property": ["Our DFT code, r²SCAN single point with Bader charges (6 atoms, 1,080 k-points, spin-polarised): 2.6 min on 4 vCPUs (Intel Xeon)."]}}